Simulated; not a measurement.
{"formula": "SrCuScTe2Se", "space_group": "Cmcm", "property": "spin–orbit splittings at the band edges", "method": {"name": "r²SCAN with spin–orbit coupling", "program": "dft", "known_error": "In our tests on 11 semiconductors with no atom heavier than tellurium, r²SCAN's split-off energies were typically 5% under the measured ones (in Carrier and Wei, arXiv:cond-mat/0403409), while its gaps are usually too narrow, and its spin splittings have had only one test against measurement (Sakano et al., arXiv:1205.3005)."}, "notes": ["The bands, and so the gap, were made self-consistent with spin–orbit coupling, with no atom moved.", "The crystal has an inversion, which with time reversal keeps every level twofold, so no band's spins are split.", "Coordinates of k are in the reciprocal axes of the conventional cell.", "The remaining notes are on the crystal's structure and ground state.", "r²SCAN+rVV10 puts Cu's and Ag's filled d levels too high, so such a compound's gap is typically 0.6 to 1.1 eV too narrow, and can close.", "With spin–orbit coupling a gap in r²SCAN+rVV10 is usually too narrow, so it needn't be nearer the real one than the gap without."], "values": {"r²SCAN_gap_without_the_coupling_eV": 0.56, "r²SCAN_gap_with_the_coupling_eV": 0.43, "valence_top_at": "Γ", "conduction_bottom_at": "zone-boundary point k = (0, 1, 0)", "valence_spin_splitting_meV": 0, "valence_spin_splitting_coefficient_α_eV_Å": 0, "conduction_spin_splitting_meV": 0, "conduction_spin_splitting_coefficient_α_eV_Å": 0}, "structure": {"cell": {"a": 4.16, "b": 14.126, "c": 10.426}, "sites": [["Sr", "4c", 0, 0.2655, 0.25], ["Cu", "4c", 0, 0.5246, 0.25], ["Sc", "4a", 0, 0, 0], ["Te", "8f", 0, 0.3602, 0.5564], ["Se", "4c", 0, 0.9318, 0.25]], "relaxed_in": "r²SCAN+rVV10", "starting_structure": "a calculated one from the Open Quantum Materials Database"}, "ground_state": {"method": "r²SCAN+rVV10", "program": "dft", "energy_above_hull_meV_per_atom": 16, "magnetic_order": "none"}, "notes_on_the_results": {"notes": ["Without the coupling, the valence edge at Γ has three levels within 228 meV. With it, the second pair of levels there lies 137 meV lower than the first, and the third 510 meV lower. The closest fit to one threefold level has a split-off energy of 411 meV. That doesn't count as a value, since without the coupling another level lies 453 meV lower, and the coupling here may be strong enough to mingle the two.", "Without the coupling, the conduction edge isn't a threefold level that lies clear of the other bands, so it gets no split-off energy."]}, "run_times": {"this_property": ["r²SCAN single point, 2 runs (12 atoms): 16 s (48 k-points) and 26 s (144 k-points) on 4 vCPUs (AMD EPYC).", "r²SCAN single point with band energies (12 atoms, 96 k-points, bands at 99 k-points): 22 s on 16 vCPUs (AMD EPYC).", "r²SCAN single point with band energies (12 atoms, 96 k-points, bands at 8 k-points): 19 s on 4 vCPUs (AMD EPYC).", "r²SCAN+SOC single point with band energies (12 atoms, 81 k-points, with a search for the band edges over many further k-points): 19 s on 16 vCPUs (AMD EPYC).", "Together these used 15 vCPU-minutes."]}}